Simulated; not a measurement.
{"material": "amorphous SiO₂/largely crystalline HfO₂ with an oxide layer of 75% P and 25% Pr", "family": "dipole layers between amorphous silica and largely crystalline hafnia", "design": {"dopant": "P", "codopant": "Pr", "share": 25}, "added_cations_1e14_per_cm2": {"P": 5.44, "Pr": 1.81}, "method": "Learned potentials made this structure. NEP89 quenched the two films, and PET-MAD relaxed them, and then, with every mass set to 25 u, melted the middle of the stack at 5000 K, held it at 3200 K for 4.5 ps, cooled it to 1400 K in 9 ps and then to 100 K, and relaxed it. r²SCAN in our DFT code at 500 eV (PAW, Γ point, dipole correction) then relaxed it for up to 12 steps, towards 0.12 eV/Å. Atoms tagged 0 stayed where the potentials put them, and those tagged 2 moved as one body. The undoped stacks' and crystalline oxides' values were calculated beforehand in our DFT code, with the same PAW files. A threshold shift is the vacuum step of a blank, which is the same stack with a layer of HfO₂, less this stack's. The learned potential is poor for open 4f shells, so it melted La in place of Pr, and only the DFT relaxation tells the two apart. There Pr is trivalent, with its 4f electrons held in the core, so their levels are left out of the gap. In trials with P alone, no chain of bonds joined the silica to the hafnia in 3 of 16 cells. The shift of such a cell is that of two separate faces with the oxide between them, and not of a bonded gate stack.", "check_against_measurements": "This method missed its check: for six elements, differences between mean shifts were 0.32 V off, where 0.25 was allowed and predicting no change gives 0.44. That supports a large change's direction, and not its size. The other quantities are unchecked. No measured shift was compared for P. No measured shift was compared for Pr.", "limits": "There is no silicon channel, gate metal or fixed charge, and the layer was put at the interface by hand. The potentials have no explicit long-range electrostatics. PET-MAD's energies favour large dipoles more than r²SCAN's do, so it probably exaggerates differences between layers. The slab's free faces can set its gap. The melt's height is fixed by an assumed volume for each oxide, which the added thickness mostly repeats.", "note": "This is one small glass. Its step scatters from glass to glass by 0.6 to 1.2 V, depending on the layer, so only the mean of many is a prediction. A state's shares are as our DFT code divides it among the atoms, and another division would give other shares.", "caution": "Some of these results are doubtful; see the notes after them.", "zero_of_the_shifts": "The blank only adds HfO₂ to HfO₂, which should shift nothing, yet its vacuum step lies 0.26 ± 0.05 V from that of the stack with no layer, for an unknown cause. So the zero of these shifts is unsure by about that much, and those from the blank were mostly more negative than the measured ones.", "threshold_shift_of_all_cells_V": {"mean": -0.481, "standard_error": 0.098, "cells": 127, "mean_from_the_stack_with_no_layer": -0.208}, "r2SCAN": {"vacuum_step_hafnia_less_silica_eV": -0.547, "slab_gap_eV": 4.442, "highest_filled_state_shares": {"Si": 0.0, "O": 0.95, "Hf": 0.05, "Pr": 0.0, "P": 0.0}, "lowest_empty_state_shares": {"Si": 0.0, "O": 0.4, "Hf": 0.6, "Pr": 0.0, "P": 0.0}, "threshold_shift_V": -0.304, "largest_force_left_eV_per_angstrom": 0.092, "dopants": {"P": {"effective_coordination_number": 3.92, "oxygen_bond_angstrom": 1.54, "share_of_its_oxygens_on_Si": 0.0, "share_of_its_oxygens_on_Hf": 0.7}, "Pr": {"effective_coordination_number": 4.16, "oxygen_bond_angstrom": 2.319, "share_of_its_oxygens_on_Si": 0.0, "share_of_its_oxygens_on_Hf": 0.44}}, "Si_O_Si_bridges": 48, "oxygens_on_one_Si": 0, "O_O_bonds": 0}, "structure_from_the_learned_potentials": {"cell_angstrom": [10.5, 10.5, 30.0], "elements": "Si O Si O O O O O O Si O O O O Si Si O Si O Si O O O O Si O Si Si O O Si O O Si Si Si O O O Si O Si O O O Si Si Si Si O O O O O O O O O O O Si Si O O Si O O Si O O O O O O O Hf Hf O O Hf O O O Hf O O Hf O Hf O O Hf O Hf O O Hf Hf O O Hf O O Hf O O O O Hf Hf Hf O O O O O Hf O Hf O O O O O O O O Hf Hf O O O Hf Hf Hf O O O O O O Hf Hf O O Pr P O P O O O O O P Pr O O O O P O O P O O P O O O", "tags": "00010100001101010001111001111001111101100101001000011001000111011110001111212111112121212121211111221211212122221112212222211211122122121222122211111111111111111111111111", "positions_angstrom": [[9.522, 5.212, 6.361], [1.116, 10.161, 7.572], [8.882, 2.516, 6.355], [1.476, 9.876, 11.624], [2.77, 6.05, 5.529], [8.203, 2.927, 12.342], [8.828, 3.955, 5.578], [6.67, 3.954, 8.927], [2.35, 8.626, 5.647], [1.227, 9.735, 5.982], [0.377, 7.546, 12.413], [9.121, 5.502, 12.429], [7.623, 1.512, 6.088], [4.59, 8.315, 9.999], [9.323, 7.994, 6.301], [3.379, 4.428, 9.104], [2.025, 3.406, 5.266], [4.542, 7.228, 8.812], [2.175, 1.933, 7.317], [2.634, 0.397, 11.109], [8.575, 1.174, 10.443], [0.764, 1.873, 9.468], [2.34, 1.927, 11.527], [5.944, 7.46, 7.993], [6.15, 8.318, 6.613], [4.025, 10.309, 11.717], [9.383, 7.047, 11.969], [10.255, 8.012, 9.368], [2.779, 0.307, 9.481], [8.635, 5.38, 7.729], [1.447, 2.0, 5.86], [7.359, 9.348, 10.393], [6.184, 2.108, 10.851], [7.199, 9.202, 12.008], [9.225, 4.044, 11.702], [1.319, 2.873, 10.662], [1.71, 0.561, 5.139], [4.268, 3.119, 9.414], [5.738, 8.564, 12.396], [3.375, 7.465, 6.097], [9.518, 6.581, 5.519], [7.54, 1.63, 11.612], [7.717, 8.217, 6.193], [4.24, 5.766, 9.464], [3.365, 7.484, 7.723], [2.111, 4.739, 6.243], [1.542, 8.247, 11.533], [8.258, 4.146, 8.704], [6.875, 0.624, 7.254], [3.033, 4.495, 7.538], [9.944, 7.774, 7.807], [7.254, 0.281, 12.518], [0.214, 3.411, 11.705], [5.924, 9.937, 6.706], [8.842, 2.826, 7.952], [9.902, 9.558, 9.712], [4.935, 7.755, 5.642], [0.576, 4.932, 6.741], [10.242, 9.147, 5.613], [1.271, 7.814, 9.958], [8.475, 10.276, 9.643], [5.796, 2.662, 9.371], [5.98, 1.523, 8.246], [9.317, 7.088, 10.332], [4.363, 8.714, 11.536], [8.904, 4.296, 10.147], [8.306, 8.141, 12.552], [1.67, 0.915, 8.47], [10.326, 1.927, 5.983], [8.086, 10.448, 8.099], [2.056, 4.182, 10.02], [5.799, 6.773, 16.7], [1.036, 0.513, 17.151], [2.501, 8.247, 18.82], [1.415, 4.601, 24.856], [10.127, 7.45, 17.359], [8.42, 6.046, 23.326], [8.147, 7.607, 16.987], [8.539, 8.864, 20.969], [10.197, 7.585, 20.743], [3.131, 0.491, 19.429], [2.159, 10.338, 14.966], [6.663, 2.21, 22.85], [10.268, 2.535, 20.714], [1.408, 2.158, 24.794], [9.795, 6.433, 19.097], [3.164, 3.453, 24.433], [2.142, 2.843, 17.766], [6.665, 3.46, 24.437], [1.353, 0.981, 21.173], [4.918, 9.852, 24.853], [1.349, 10.138, 19.43], [10.162, 7.453, 22.835], [2.954, 7.56, 20.619], [8.366, 1.069, 21.158], [1.386, 6.351, 21.178], [8.471, 10.339, 19.46], [5.107, 10.367, 19.277], [6.668, 10.18, 23.04], [8.421, 9.858, 24.851], [6.678, 2.41, 20.753], [3.168, 4.924, 23.041], [1.513, 3.428, 20.599], [6.756, 7.836, 20.726], [10.165, 10.179, 23.029], [10.174, 8.92, 19.0], [3.163, 2.203, 22.845], [8.418, 3.565, 20.874], [4.918, 0.795, 23.331], [10.168, 8.707, 24.419], [1.416, 0.792, 23.318], [10.157, 2.207, 22.839], [3.962, 4.419, 17.03], [2.146, 5.8, 15.132], [8.358, 6.293, 21.166], [8.416, 2.165, 24.802], [4.918, 6.042, 23.329], [5.016, 1.124, 21.149], [3.17, 8.705, 24.423], [6.678, 7.458, 22.844], [3.172, 7.452, 22.84], [3.17, 10.176, 23.032], [4.912, 4.604, 24.861], [5.273, 6.166, 21.212], [4.777, 8.686, 20.562], [1.418, 7.41, 24.788], [6.809, 9.235, 19.258], [0.199, 2.598, 17.386], [8.38, 5.025, 19.442], [8.428, 7.414, 24.801], [6.667, 4.931, 23.047], [9.135, 1.916, 16.28], [8.416, 0.799, 23.324], [1.417, 6.038, 23.322], [3.072, 2.22, 20.663], [4.911, 2.16, 24.806], [6.783, 1.223, 19.15], [4.923, 7.411, 24.799], [8.417, 4.608, 24.858], [10.167, 4.925, 23.037], [8.67, 10.236, 17.383], [6.673, 8.708, 24.429], [10.164, 3.454, 24.429], [1.419, 9.852, 24.844], [1.145, 5.957, 17.367], [4.902, 0.199, 15.488], [3.656, 3.023, 17.498], [0.986, 8.653, 16.406], [8.713, 0.458, 16.052], [7.431, 0.312, 15.286], [6.269, 4.362, 19.7], [4.512, 3.784, 21.147], [9.823, 3.649, 18.813], [10.138, 6.34, 15.56], [1.01, 10.104, 15.895], [3.452, 6.663, 17.06], [4.278, 2.685, 18.878], [3.871, 5.659, 19.41], [4.15, 2.039, 16.424], [0.481, 3.983, 15.913], [4.938, 4.962, 20.265], [7.758, 5.177, 17.416], [1.385, 8.872, 21.002], [0.87, 5.468, 15.865], [3.057, 7.859, 12.022], [6.911, 6.709, 19.0], [7.098, 6.57, 17.417], [4.783, 9.826, 17.383], [10.022, 10.334, 15.25], [10.264, 1.133, 19.207]]}, "structure_after_r2SCAN": {"cell_angstrom": [10.5, 10.5, 30.0], "elements": "Si O Si O O O O O O Si O O O O Si Si O Si O Si O O O O Si O Si Si O O Si O O Si Si Si O O O Si O Si O O O Si Si Si Si O O O O O O O O O O O Si Si O O Si O O Si O O O O O O O Hf Hf O O Hf O O O Hf O O Hf O Hf O O Hf O Hf O O Hf Hf O O Hf O O Hf O O O O Hf Hf Hf O O O O O Hf O Hf O O O O O O O O Hf Hf O O O Hf Hf Hf O O O O O O Hf Hf O O Pr P O P O O O O O P Pr O O O O P O O P O O P O O O", "tags": "00010100001101010001111001111001111101100101001000011001000111011110001111212111112121212121211111221211212122221112212222211211122122121222122211111111111111111111111111", "positions_angstrom": [[9.522, 5.212, 6.361], [1.116, 10.161, 7.572], [8.882, 2.516, 6.355], [1.51, 9.868, 11.61], [2.77, 6.05, 5.529], [8.199, 2.922, 12.34], [8.828, 3.955, 5.578], [6.67, 3.954, 8.927], [2.35, 8.626, 5.647], [1.227, 9.735, 5.982], [0.399, 7.529, 12.38], [9.122, 5.495, 12.41], [7.623, 1.512, 6.088], [4.642, 8.3, 10.008], [9.323, 7.994, 6.301], [3.375, 4.427, 9.106], [2.025, 3.406, 5.266], [4.542, 7.228, 8.812], [2.175, 1.933, 7.317], [2.662, 0.396, 11.095], [8.571, 1.162, 10.452], [0.762, 1.866, 9.467], [2.355, 1.921, 11.516], [5.944, 7.46, 7.993], [6.15, 8.318, 6.613], [4.067, 10.31, 11.657], [9.41, 7.025, 11.942], [10.273, 8.011, 9.364], [2.791, 0.312, 9.464], [8.635, 5.38, 7.729], [1.447, 2.0, 5.86], [7.354, 9.348, 10.379], [6.184, 2.106, 10.844], [7.227, 9.195, 11.987], [9.23, 4.031, 11.703], [1.326, 2.864, 10.664], [1.71, 0.561, 5.139], [4.267, 3.12, 9.404], [5.752, 8.587, 12.438], [3.375, 7.465, 6.097], [9.518, 6.581, 5.519], [7.532, 1.633, 11.611], [7.717, 8.217, 6.193], [4.232, 5.769, 9.462], [3.365, 7.484, 7.723], [2.111, 4.739, 6.243], [1.569, 8.241, 11.518], [8.258, 4.146, 8.704], [6.875, 0.624, 7.254], [3.033, 4.495, 7.538], [9.944, 7.774, 7.807], [7.233, 0.275, 12.518], [0.214, 3.393, 11.703], [5.924, 9.937, 6.706], [8.842, 2.826, 7.952], [9.905, 9.553, 9.718], [4.935, 7.755, 5.642], [0.576, 4.932, 6.741], [10.242, 9.147, 5.613], [1.293, 7.824, 9.937], [8.482, 10.273, 9.639], [5.793, 2.664, 9.369], [5.98, 1.523, 8.246], [9.341, 7.068, 10.308], [4.375, 8.717, 11.536], [8.911, 4.276, 10.144], [8.314, 8.112, 12.504], [1.67, 0.915, 8.47], [10.326, 1.927, 5.983], [8.086, 10.448, 8.099], [2.048, 4.176, 10.011], [6.54, 5.909, 16.33], [1.814, -0.31, 16.768], [3.322, 7.385, 18.446], [2.195, 3.742, 24.468], [10.868, 6.641, 16.977], [9.2, 5.187, 22.938], [8.891, 6.738, 16.587], [9.341, 8.008, 20.574], [10.994, 6.733, 20.351], [3.924, -0.307, 18.994], [2.974, 9.521, 14.612], [7.444, 1.351, 22.462], [11.046, 1.682, 20.324], [2.189, 1.299, 24.405], [10.541, 5.607, 18.694], [3.944, 2.594, 24.044], [2.909, 2.024, 17.297], [7.445, 2.601, 24.048], [2.144, 0.123, 20.779], [5.698, 8.993, 24.464], [2.154, 9.305, 19.056], [10.942, 6.594, 22.447], [3.748, 6.679, 20.242], [9.132, 0.209, 20.767], [2.162, 5.491, 20.788], [9.255, 9.479, 19.075], [5.878, 9.457, 18.888], [7.448, 9.321, 22.651], [9.201, 8.999, 24.462], [7.453, 1.54, 20.363], [3.948, 4.065, 22.652], [2.286, 2.577, 20.208], [7.553, 6.971, 20.342], [10.945, 9.32, 22.641], [10.989, 8.077, 18.619], [3.943, 1.344, 22.456], [9.193, 2.704, 20.475], [5.698, -0.064, 22.942], [10.948, 7.848, 24.03], [2.196, -0.067, 22.93], [10.937, 1.348, 22.451], [4.708, 3.639, 16.6], [2.898, 5.004, 14.755], [9.14, 5.432, 20.776], [9.196, 1.306, 24.414], [5.698, 5.184, 22.941], [5.79, 0.263, 20.754], [3.95, 7.846, 24.034], [7.458, 6.599, 22.456], [3.952, 6.593, 22.452], [3.95, 9.317, 22.644], [5.692, 3.745, 24.472], [6.06, 5.306, 20.819], [5.565, 7.822, 20.192], [2.198, 6.551, 24.4], [7.604, 8.367, 18.881], [0.972, 1.782, 16.978], [9.148, 4.167, 19.047], [9.208, 6.555, 24.413], [7.447, 4.072, 22.659], [9.915, 1.036, 15.888], [9.196, -0.06, 22.936], [2.197, 5.179, 22.934], [3.857, 1.386, 20.279], [5.691, 1.302, 24.418], [7.538, 0.354, 18.755], [5.703, 6.552, 24.411], [9.198, 3.75, 24.469], [10.947, 4.066, 22.648], [9.492, 9.33, 16.98], [7.453, 7.849, 24.04], [10.944, 2.595, 24.04], [2.199, 8.993, 24.455], [1.887, 5.153, 16.982], [5.665, -0.594, 15.132], [4.426, 2.258, 17.113], [1.808, 7.82, 16.043], [9.519, -0.427, 15.658], [8.242, -0.6, 14.888], [7.044, 3.499, 19.313], [5.302, 2.942, 20.8], [10.612, 2.81, 18.418], [10.894, 5.541, 15.164], [1.817, 9.268, 15.533], [4.196, 5.874, 16.69], [4.975, 2.011, 18.537], [4.658, 4.817, 19.024], [5.02, 1.238, 16.134], [1.21, 3.185, 15.519], [5.715, 4.096, 19.876], [8.499, 4.308, 17.022], [2.193, 8.015, 20.612], [1.622, 4.67, 15.484], [3.083, 7.839, 11.992], [7.682, 5.848, 18.612], [7.844, 5.703, 17.03], [5.547, 8.892, 17.012], [10.84, 9.477, 14.855], [11.037, 0.282, 18.824]]}, "notes_on_the_results": {"known_limit": "Where our DFT code holds a lanthanide's 4f shell in the core, it uses pslibrary's PAW files with an added f projector. That projector was set by agreement with VASP, so a repeat in VASP isn't wholly independent. "}, "run_times": ["melt and quench of 2 cells with the learned potential PET-MAD, 64 runs (170 atoms): 2,153 to 7,219 s each on 4 vCPUs (AMD EPYC, Intel Xeon).", "r²SCAN relaxation in our DFT code, 128 runs (170 atoms): 154 to 1,458 s each on 16 vCPUs (AMD EPYC, Intel Xeon).", "HSE06 single point in our DFT code, 4 runs (170 atoms): 589 to 889 s each on 16 vCPUs (AMD EPYC, Intel Xeon)."]}